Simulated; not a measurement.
{"fragment": "NHN", "formula": "HN2", "face": "Rh(111)", "about": "Part of a network of reactions for the thermal atomic layer deposition of Rh on itself. The slab was cut from the crystal at rev-vdW-DF2's lattice (a = 3.811 Å), and is 6.6 Å thick, with its lowest 50% of atoms held. In rev-vdW-DF2's tests of this slab with Cl, CO and an adatom, a finer k-mesh than the energies' moved an energy of adsorption by up to 0.01 eV (0.6%), a wider cell (where the site was the same) by 0.04 eV (2.1%), and more held layers by 0.06 eV (3.0%), where the percentages are of those energies' mean size. The clean slab has no moment in rev-vdW-DF2, but r²SCAN+rVV10 has a magnetic state that is 3 meV an atom lower, which isn't used.", "method": "Plane-wave PAW DFT. rev-vdW-DF2 made the structures and vibrations, from starts that learned potentials proposed, and r²SCAN+rVV10, optB88-vdW and RPBE are single points on those structures. optB88-vdW is close kin to rev-vdW-DF2, so their agreement shows little, and RPBE has no dispersion, so it binds large fragments too weakly. A star marks what is adsorbed. Each fragment is alone in its cell on a clean face, where a film that grows is crowded and rough. Energies are electronic, with no zero-point energy unless they say so. The slab is Rh64, with its lowest 32 atoms held, in a cell of 1.01 nm² by 22.5 Å, with a dipole correction. Its k-mesh is 2×2 shifted for structures and 3×3 shifted for energies, which are extrapolated from a Gaussian smearing of 0.2 eV. Each energy had a search for lower electronic states. rev-vdW-DF2's also tested for a magnet, and the other methods have spin only where it found one. Free molecules and solids were relaxed in rev-vdW-DF2 too, in cells and meshes of their own, and each method has one cutoff for them and the slab. Atoms count as bonded within 1.22 times the sum of their covalent radii plus 0.1 Å, and hollows of different stacking aren't told apart. Wavenumbers are with the slab held still, so by the reduced mass the stretch of a bond to one of its atoms is too low, by up to about half where that atom is much the lighter.", "search": "The learned potential PET-MAD relaxed 40 starts, which were made by docking it at random sites. It then tried 16 changes to the lowest. Another learned potential relaxed 96 more starts. DFT relaxed 5 of the proposed structures.", "known_errors": ["Against 9 binding energies of H, O and small molecules on Ru, Rh and Ir, derived from measurements, the mean absolute error was 0.33 eV (29% of the mean size) in rev-vdW-DF2, 0.49 (43%) in r²SCAN+rVV10, 0.33 (29%) in optB88-vdW and 0.29 (25%) in RPBE. In rev-vdW-DF2, all of them were too strong. RPBE's error is mostly that of NH₃ and two alkanes, which it binds too weakly or not at all. In rev-vdW-DF2, 7 differences between them of over 0.2 eV (0.61 on average) were 25% off, and 100% had the right sign. So rev-vdW-DF2 missed our pass mark (0.2 eV and 25%, with differences under 50% off and 85% right in sign). Trends between faces are barely tested. No measured case had a halogen, a precursor or a large ligand, or was on Mo or a compound.", "A random 75 early fragments were searched again, about three times as hard and from another seed. In rev-vdW-DF2 that found a state over 0.1 eV lower (3% of a mean formation energy) in 6 of them, by at most 0.8 eV. The larger ones among them had had about 50 to 65 starts on PET-MAD, where later ones have 112."], "first_starts_that_became_something_else_on_PET-MAD": {"N2* + H*": 6}, "formation_energy_eV": {"reaction": "2 NH3(g) → NHN* + 2.5 H2(g)", "rev-vdW-DF2": 1.59, "r²SCAN+rVV10": 1.74, "optB88-vdW": 1.52, "RPBE": 2.27, "range": "0.75 eV, 42% of their mean size (0.22 eV without RPBE)", "signs": "agree"}, "in_rev-vdW-DF2": {"bonded": "N to 1 Rh (×2)", "bonds_to_the_slab_Å": {"N1–Rh(s)": [1.93], "N2–Rh(s)": [2.0]}, "own_bonds_Å": {"N1–N2": 1.25, "N2–H3": 1.03}, "bader_charge_e": -0.29, "bader_charges_e": {"N1": -0.23, "N2": -0.47, "H3": 0.41}, "work_function_eV": {"clean": 5.43, "with_it": 4.98}, "d_band_centre_of_the_bonded_atoms_when_clean_eV": -1.77, "largest_move_of_a_slab_atom_Å": 0.19, "wavenumbers_cm-1": "99 261 282 443 497 575 1217 1412 3242", "poses_and_their_eV_above_it_on_the_structures_mesh": [["N to 1 Rh (×2)", 0.0], ["N to 2 Rh (×2)", 0.04], ["N to 2 Rh (×2)", 0.07], ["N to 3 Rh", 0.1], ["N to 3 Rh; N to 1 Rh", 0.16]], "structure_Å": "N1 0.00 0.00 1.99; N2 -0.63 -1.07 1.96; H3 -0.85 -1.52 2.87; Rh(s) 0.32 0.62 0.19; Rh(s) -1.04 -1.73 0.12"}, "run_times": ["a search for a fragment's poses with the learned potential PET-MAD (67 atoms): 99 s on 16 vCPUs (AMD EPYC).", "relaxations with a learned potential, and not DFT (67 atoms): 11 s on one shared H100.", "rev-vdW-DF2 relaxation of a slab, 6 runs (64 to 67 atoms): 27 to 160 s each on 16 vCPUs (AMD EPYC).", "rev-vdW-DF2 single point on a slab, with a search for lower electronic states, 4 runs (64 to 67 atoms): 21 to 360 s each on 16 vCPUs (AMD EPYC).", "r²SCAN+rVV10 single point on a slab, with a search for lower electronic states, 2 runs (64 to 67 atoms): 103 to 172 s each on 16 vCPUs (AMD EPYC).", "optB88-vdW single point on a slab, with a search for lower electronic states, 2 runs (64 to 67 atoms): 43 to 54 s each on 16 vCPUs (AMD EPYC).", "RPBE single point on a slab, with a search for lower electronic states, 2 runs (64 to 67 atoms): 26 to 42 s each on 16 vCPUs (AMD EPYC).", "rev-vdW-DF2 force constants of an adsorbate by finite differences in the DFT code (67 atoms): 272 s on 16 vCPUs (AMD EPYC)."]}